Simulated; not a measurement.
{"formula": "Pa2AsN2", "space_group": "P-3m1", "property": "optical response and colour of a metal", "method": {"name": "r²SCAN", "program": "dft", "known_error": "In our tests on 21 metals, its reflectance near 633 nm missed the measured one by 4 percentage points in the median, but by 19 to 28 in copper, TiN and AuAl₂, and in an earlier test by 38 in VN."}, "notes": ["The spectrum is that of independent particles, without local fields or spin–orbit coupling. The free electrons' damping isn't calculated, but taken as 0.1 eV. The transitions between bands are smeared by 0.1 eV, and their lifetimes, which would smooth peaks and dips, are left out.", "A reflectance is a flat surface's at normal incidence, and the colour is that of its mirror reflection in daylight. They and ε are means over polarisations. The film is free-standing and has that mean ε, and the sunlight is AM1.5G. The sphere is far smaller than the wavelength, and a value for a range is a mean over photon energy.", "These are the figures of the magnetic order that is given, and can change much with that order. The plasma energy and colour can be far off if the moments are false. Correlation, which makes the electrons of a narrow f band heavier, is left out, so the real plasma energies are probably lower. r²SCAN misplaces the f levels of Pa, so the transitions from or to them are unreliable.", "The lowest plasmon is taken as the first energy at which ε₁ rises through zero with an ε₂ under 2, or under 5 if that zero is sharp. The strongest peak of energy loss can lie far higher. Over 8 eV ε₁ often grazes zero, so the plasmon can be many eV wide, and another zero could have counted. Its energy hasn't been tested against measurement.", "The remaining notes are on the crystal's structure and ground state.", "Few compounds of Pa have been made, so a missing competing phase is likelier than usual.", "DFT can miss strong correlation in the 5f bands of protactinium, so the real states at the Fermi level may be quite different."], "caution": "The crystal's structure or ground state is in some doubt; see the notes after the results.", "values": {"unscreened_plasma_energy_of_free_electrons_eV": 1.05, "least_unscreened_plasma_energy_over_polarisations_eV": 0.81, "polarisation_of_plasmon_and_onset": "along c", "lowest_plasmon_eV": 14.72, "interband_onset_eV": null, "reflectance_percent": {"450 nm": 42, "550 nm": 45, "633 nm": 43, "650 nm": 42}, "permittivity_at_633_nm": {"ε1": 20, "ε2": 8.8}, "interband_ε2": {"0.5 eV": 10, "0.75 eV": 7.7, "1 eV": 10, "1.25 eV": 4.3, "1.5 eV": 3.3, "2 eV": 10, "3 eV": 12, "5 eV": 8.6}, "colour_CIELAB": {"L*": 73, "a*": -3, "b*": 3, "C*": 4}, "sunlight_absorbed_by_an_opaque_piece_percent": 62, "daylight_through_a_10_nm_film_percent": 26, "width_of_hyperbolic_range_eV": 0.0, "absorption_of_a_small_sphere_in_water_um2_per_um3": {"400 to 700 nm": 10, "700 to 1350 nm": 2.7}, "mean_interband_ε2_from_800_to_2500_nm": 7.1}, "structure": {"cell": {"a": 3.894, "c": 6.811}, "sites": [["Pa", "2d", "1/3", "2/3", 0.2888], ["As", "1a", 0, 0, 0], ["N", "2d", "1/3", "2/3", 0.6223]], "relaxed_in": "r²SCAN", "starting_structure": "a guess, made by putting other elements into another crystal's structure, and relaxing or resizing it with learned potentials"}, "ground_state": {"method": "r²SCAN", "program": "dft", "energy_above_hull_meV_per_atom": 0, "magnetic_order": "ferromagnetic", "kind_of_order_is_decided_in_this_method": false}, "notes_on_the_results": {"notes": ["The free electrons' plasma energy is 1.05 eV (0.8 across c and 1.4 along c). The plasmon is given for light polarised along c, where the crystal conducts best. That polarisation's ε₁ first rises through zero at 0.66 eV, but with an ε₂ of 5.3 that is too damped to count as a plasmon. The lowest zero that is sharp, or has little loss, is the plasmon at 14.72 eV.", "Up to 8 eV, the mean ε₂ of the transitions between bands has a local peak of 17 at 2.4 eV. For light polarised along c, the ε₂ of the transitions between bands is already over 1 at 0.3 eV, the lowest energy that is looked at, so no onset is given. A clear window, in which it stays under 1 just above the plasmon, is looked for only where the plasmon lies under 5 eV.", "At 633 nm, depending on the polarisation, it reflects 42% across c and 44% along c, a contrast of 2 points.", "The absorption of a small sphere of it in water has no strong, clear peak between 0.5 and 5 eV, but rises to 42 μm² per μm³ by 5 eV. The sphere's plasmon needs ε₁ near −3.5 and a small ε₂.", "From 0.3 eV, the lowest energy that is looked at, to 0.66 eV, ε₁ is negative for one polarisation and positive for another, and that is the widest of several such stretches. But to count as hyperbolic it has to be larger in size than ε₂ in both, and no such range is 0.05 eV wide. Within that stretch it comes nearest at 0.40 eV, where ε is 17 + 9.0i across c and −22 + 24i along c.", "The remaining notes are on the crystal's structure and ground state.", "The magnetic order is undecided, since the lowest states are too close to rank with confidence. DFT often gives a metal weak moments that the real one lacks, so this one's may not be real.", "Spin–orbit coupling takes the ground state's density of states at the Fermi level from 0.36 to 0.46 per eV per atom."]}, "run_times": {"this_property": ["r²SCAN single point with independent-particle optics (5 atoms, 1,352 k-points, 51 empty bands, k·p interpolation between the k-points, spin-polarised): 88 min on 4 vCPUs (Intel Xeon)."]}}